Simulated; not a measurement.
{"formula": "Mg2Bi", "space_group": "P4/nmm", "property": "optical response and colour of a metal", "method": {"name": "r²SCAN+rVV10", "program": "dft", "known_error": "In our tests on 21 metals, its reflectance near 633 nm missed the measured one by 4 percentage points in the median, but by 19 to 28 in copper, TiN and AuAl₂, and in an earlier test by 38 in VN."}, "notes": ["The spectrum is that of independent particles, without local fields or spin–orbit coupling. The free electrons' damping isn't calculated, but taken as 0.1 eV. The transitions between bands are smeared by 0.1 eV, and their lifetimes, which would smooth peaks and dips, are left out.", "A reflectance is a flat surface's at normal incidence, and the colour is that of its mirror reflection in daylight. They and ε are means over polarisations. The film is free-standing and has that mean ε, and the sunlight is AM1.5G. The sphere is far smaller than the wavelength, and a value for a range is a mean over photon energy. The dip is the lowest clear local minimum from 390 to 750 nm, and its place is only rough.", "The lowest plasmon is taken as the first energy at which ε₁ rises through zero with an ε₂ under 2, or under 5 if that zero is sharp. The strongest peak of energy loss can lie far higher. Over 8 eV ε₁ often grazes zero, so the plasmon can be many eV wide, and another zero could have counted. Its energy hasn't been tested against measurement."], "caution": "The crystal's structure or ground state is in some doubt; see the notes after the results.", "structure": {"origin_choice": 2, "cell": {"a": 4.53, "c": 7.43}, "sites": [["Mg", "2a", 0.75, 0.25, 0], ["Mg", "2c", 0.25, 0.25, 0.3195], ["Bi", "2c", 0.25, 0.25, 0.7238]], "relaxed_in": "r²SCAN+rVV10", "starting_structure": "a calculated one from the Alexandria database"}, "values": {"unscreened_plasma_energy_of_free_electrons_eV": 5.47, "least_unscreened_plasma_energy_over_polarisations_eV": 4.5, "polarisation_of_plasmon_and_onset": "across c", "lowest_plasmon_eV": 12.35, "interband_onset_eV": null, "reflectance_percent": {"450 nm": 54, "550 nm": 55, "633 nm": 47, "650 nm": 46}, "permittivity_at_633_nm": {"ε1": 6.4, "ε2": 18}, "dip_in_reflectance": {"wavelength_nm": 720, "reflectance_percent": 44}, "interband_ε2": {"0.5 eV": 22, "0.75 eV": 15, "1 eV": 16, "1.25 eV": 18, "1.5 eV": 14, "2 eV": 19, "3 eV": 16, "5 eV": 4.5}, "colour_CIELAB": {"L*": 78, "a*": -7, "b*": -1, "C*": 7}, "sunlight_absorbed_by_an_opaque_piece_percent": 42, "daylight_through_a_10_nm_film_percent": 20, "width_of_hyperbolic_range_eV": 0.0, "absorption_of_a_small_sphere_in_water_um2_per_um3": {"400 to 700 nm": 13, "700 to 1350 nm": 8.3}, "mean_interband_ε2_from_800_to_2500_nm": 16}, "ground_state": {"method": "r²SCAN+rVV10", "program": "dft", "energy_above_hull_meV_per_atom": 91, "magnetic_order": "none"}, "notes_on_the_results": {"notes": ["The free electrons' plasma energy is 5.47 eV (5.9 across c and 4.5 along c). The plasmon is given for light polarised across c, where the crystal conducts best. That polarisation's ε₁ first rises through zero at 1.56 eV, but with an ε₂ of 12 that is too damped to count as a plasmon. The lowest zero that is sharp, or has little loss, is the plasmon at 12.35 eV.", "Up to 8 eV, the mean ε₂ of the transitions between bands has a local peak of 23 at 2.3 eV. For light polarised across c, the ε₂ of the transitions between bands is already over 1 at 0.3 eV, the lowest energy that is looked at, so no onset is given. A clear window, in which it stays under 1 just above the plasmon, is looked for only where the plasmon lies under 5 eV.", "At 633 nm, by axis, ε is 7.8 + 14i across c and 3.6 + 27i along c. Depending on the polarisation, it reflects 43% across c and 56% along c, a contrast of 13 points.", "Between 0.5 and 5 eV, a small sphere of it in water absorbs with its most prominent peak at 1.58 eV, where its cross-section for each volume is 11 μm² per μm³ and ε is 0.30 + 12i for the polarisation that absorbs most. By 5 eV that cross-section has risen further, to 74. The sphere's plasmon needs ε₁ near −3.5 and a small ε₂.", "From 2.11 eV to 2.45 eV, ε₁ is negative for one polarisation and positive for another. But to count as hyperbolic it has to be larger in size than ε₂ in both, and no such range is 0.05 eV wide. Within that stretch it comes nearest at 2.28 eV, where ε is 6.8 + 23i across c and −6.9 + 24i along c.", "The remaining notes are on the crystal's structure and ground state.", "Another structure of this formula, one built by analogy with a form of Ca₂Bi, in space group I4/mmm, lies 52 meV per atom below the crystal."]}, "run_times": {"this_property": ["r²SCAN+rVV10 single point with independent-particle optics (6 atoms, 384 k-points, 192-point k-mesh for the optics, 81 bands, k·p interpolation between the k-points): 70 s on 4 vCPUs (Intel Xeon)."]}}